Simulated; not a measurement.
{"formula": "LaTiPt2Al", "space_group": "I-4m2", "property": "plasma frequency and Fermi velocity", "method": {"name": "r²SCAN", "program": "The DFT code and BoltzTraP2 26.3.1", "known_error": "In our tests on 28 metals, its plasma frequencies missed the measured ones by 13% in the median and were mostly too high, most of all in the magnets Fe and FeSn, at 1.7 and 2.6 times the measured."}, "notes": ["BoltzTraP2 interpolated the bands from 187 irreducible k-points. The sums over the Fermi surface are at 300 K, without spin–orbit coupling. The plasma frequency is Drude's, unscreened. All electrons are taken to have one mean free path λ, which isn't calculated. Correlations that make electrons heavier are left out."], "values": {"plasma_frequency_eV": 2.99, "rms_fermi_velocity_1e5_m_per_s": 2.78, "resistivity_times_mean_free_path_1e-16_ohm_m2": 16.5, "lowest_plasma_frequency_eV": 1.66, "highest_plasma_frequency_eV": 3.47, "resistivity_times_mean_free_path_along_best_axis_1e-16_ohm_m2": 12.5, "resistivity_times_mean_free_path_along_worst_axis_1e-16_ohm_m2": 45.7}, "structure": {"cell": {"a": 4.172, "c": 11.534}, "sites": [["La", "2a", 0, 0, 0], ["Ti", "2c", 0, 0.5, 0.25], ["Pt", "4e", 0, 0, 0.3816], ["Al", "2d", 0, 0.5, 0.75]], "relaxed_in": "r²SCAN", "starting_structure": "a calculated one from the Alexandria database"}, "ground_state": {"method": "r²SCAN", "program": "dft", "energy_above_hull_meV_per_atom": 7, "magnetic_order": "none"}, "notes_on_the_results": {"notes": ["The plasma frequency is 3.47 eV in the ab plane and 1.66 along c, with a root mean square of 2.99. On their own k-mesh, these sums have 0.89 states per eV and atom at the Fermi level.", "The resistivity times λ is 12.5 × 10⁻¹⁶ Ω m² in the ab plane and 45.7 along c, with a harmonic mean of 16.5."]}, "run_times": {"this_property": ["r²SCAN single point with band energies, 3 runs (5 atoms, 512 k-points): from 13 s (bands at 87 k-points) to 30 s (bands at 320 k-points) on 4 vCPUs (AMD EPYC), summing to 60 s.", "BoltzTraP2, band interpolation and Boltzmann transport, 2 runs (5 atoms, 5 bands): 3 s (87 irreducible k-points) and 3 s (187 irreducible k-points) on 4 vCPUs (Intel Xeon).", "Together these used 4.4 vCPU-minutes."]}}